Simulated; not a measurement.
{"formula": "MgTi3S6", "space_group": "P-3m1", "property": "relaxed structure and formation energy", "method": {"name": "r²SCAN+rVV10", "program": "dft", "known_error": "On layered crystals in our tests, it missed measured formation enthalpies by 0.08 eV per atom and volumes by 1.9% on average. Its competing phases and elements may have used any of our builds. Put on one zero, their energies agreed within 0.13 meV per atom in nine of ten, but about one magnetic run in fifty ended in another state."}, "notes": ["The hull is built from a list of measured and predicted phases of these elements, in the same method. Most of those were relaxed by a learned potential and then loosely by DFT, which in a few left the potential's cell as it was.", "In our tests the cohesive energies of 22 transition metals missed by 0.4 eV per atom on average, and a compound carries its elements' errors in proportion.", "The states at the Fermi level are averaged over about 0.1 eV.", "A label such as Ti1 counts that element's sites, in the structure's order.", "The formation energy is relative to hcp Mg, ω-Ti (lower in r²SCAN+rVV10 than its usual form) and orthorhombic S₈.", "Without a U, r²SCAN+rVV10 can turn an insulating sulfide or selenide with moments into a metal, as r²SCAN did GaV₄S₈ in our tests, though most such metals had no gap in HSE06 either.", "r²SCAN+rVV10 can give a metal moments that are too large, or that the real one lacks, and can choose the wrong order."], "caution": "Some of these results are doubtful; see the notes after them.", "values": {"formation_energy_eV_per_atom": -1.532, "energy_above_hull_meV_per_atom": 99, "cohesive_energy_eV_per_atom": 5.03, "band_gap_eV": 0.0, "states_at_fermi_level_per_eV_per_atom": 0.29, "unenhanced_sommerfeld_coefficient_mJ_per_K2_per_mol_of_atoms": 0.68, "density_g_per_cm3": 3.24, "volume_Å3_per_atom": 18.45, "magnetic_order": "ferromagnetic", "kind_of_order_is_decided_in_this_method": false, "net_moment_μB_per_formula_unit": 1.93, "dimensions_of_bonding": 2, "is_polar": false, "nearest_neighbours_Å": {"Ti–S": 2.38, "Mg–S": 2.54}, "neighbours": {"Mg": "6 S at 2.54 Å [MgS₆ octahedron, angles 86 to 94°]", "Ti1": "6 S at 2.44 Å [TiS₆ octahedron]", "Ti2": "6 S (3 at 2.38 and 3 at 2.60 Å) [TiS₆ octahedron, angles 84 to 94°]", "S1": "3 Mg at 2.54 Å and 3 Ti at 2.60 Å", "S2": "3 Ti at 2.44 Å", "S3": "3 Ti at 2.38 Å"}, "shortest_distances_of_other_pairs_Å": {"Mg–Ti": 3.2, "Mg–Mg": 3.48, "Ti–Ti": 3.48}, "lowest_mixture_of_other_formulas": [{"formula": "Ti2S3", "space_group": "Cc", "share_of_atoms": 0.417, "formation_energy_eV_per_atom": -1.67, "structure_is_by_analogy": true}, {"formula": "MgTi8S16", "space_group": "P-3m1", "share_of_atoms": 0.417, "formation_energy_eV_per_atom": -1.565, "structure_is_by_analogy": true}, {"formula": "MgS", "space_group": "Fm-3m", "share_of_atoms": 0.167, "formation_energy_eV_per_atom": -1.699, "structure_is_from": "the Materials Project"}], "energy_above_that_mixture_meV_per_atom": 99}, "structure": {"cell": {"a": 3.481, "c": 17.582}, "sites": [["Mg", "1a", 0, 0, 0], ["Ti", "1b", 0, 0, 0.5], ["Ti", "2c", 0, 0, 0.182], ["S", "2d", "1/3", "2/3", 0.0886], ["S", "2d", "1/3", "2/3", 0.4215], ["S", "2d", "1/3", "2/3", 0.7454]], "relaxed_in": "r²SCAN+rVV10", "before_relaxation": {"source": "a calculated one from the Materials Project", "space_group": "P-3m1", "cell": {"a": 3.499, "c": 21.003}, "sites": [["Mg", "1a", 0, 0, 0], ["Ti", "1b", 0, 0, 0.5], ["Ti", "2c", 0, 0, 0.1535], ["S", "2d", "1/3", "2/3", 0.0749], ["S", "2d", "1/3", "2/3", 0.4341], ["S", "2d", "1/3", "2/3", 0.7855]]}}, "notes_on_the_results": {"notes": ["DFT reaches this structure both by itself and after a learned potential has taken the relaxation's first steps. No distortion of lower symmetry was looked for, except any that an order of spins or orbitals brings, so the crystal may be unstable against one.", "The crystal's relaxation moved far from the starting structure.", "Through its 6 S, Mg shares faces with 2 Ti, edges with 6 Mg, and corners with 12 Ti. Through its 6 S, Ti1 shares edges with 6 Ti. Through its 6 S, Ti2 shares a face with 1 Mg, edges with 6 Ti, and corners with 6 Mg.", "The strongest bonds, judged by their lengths, form layers, and the shortest contact between those is S–S at 3.56 Å.", "Learned potentials relaxed some other structures of this formula and put them higher, and DFT didn't calculate them, so one may still be lower.", "The magnetic order is undecided, since the lowest states are too close to rank with confidence.", "It has no gap, as the valence and conduction bands overlap, by at least 0.63 eV."]}, "run_times": {"relaxation_and_ground_state": ["The learned potential PET-MAD, first guess at the structure, which DFT may not use (10 atoms): 9 s on 4 vCPUs (AMD EPYC).", "r²SCAN+rVV10 single point, 5 runs (10 atoms): from 9 s (200 k-points, light settings) to 19 s (98 k-points, spin-polarised) on 4 vCPUs (Intel Xeon), summing to 73 s.", "r²SCAN+rVV10 single point, 14 runs (spin-polarised, light settings): from 6 s (10 atoms, 288 k-points) to 80 s (40 atoms, 72 k-points) on 16 vCPUs, summing to 7.2 min.", "r²SCAN+rVV10 relaxation, 8 runs (spin-polarised): from 7 s (10 atoms, 144 k-points, 2 steps) to 2.9 min (40 atoms, 54 k-points, 13 steps) on 16 vCPUs (Intel Xeon), summing to 6.0 min.", "r²SCAN+rVV10 single point with band energies, 5 runs (10 atoms, 768 k-points, spin-polarised): from 15 s (bands at 39 k-points) to 45 s (bands at 438 k-points) on 16 vCPUs (Intel Xeon), summing to 1.9 min.", "Together these used 4.1 vCPU-hours."]}}